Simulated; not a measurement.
{"formula": "Sr3Mg2Ag7", "space_group": "R-3m", "property": "relaxed structure and formation energy", "method": {"name": "r²SCAN", "program": "dft", "known_error": "On alloys and other crystals with few anions or none in our tests, it missed measured formation enthalpies by 0.05 eV per atom and volumes by 1.5% on average. Its competing phases and elements may have used any of our builds. Put on one zero, their energies agreed within 0.13 meV per atom in nine of ten, but about one magnetic run in fifty ended in another state."}, "notes": ["A learned potential took the relaxation's first steps, and DFT finished it. No distortion of lower symmetry was looked for, except any that an order of spins or orbitals brings, so the crystal may be unstable against one.", "The hull is built from a list of measured and predicted phases of these elements, in the same method. Most of those were relaxed by a learned potential and then loosely by DFT, which in a few left the potential's cell as it was.", "In our tests the cohesive energies of 22 transition metals missed by 0.4 eV per atom on average, and a compound carries its elements' errors in proportion.", "The states at the Fermi level are averaged over about 0.1 eV.", "A label such as Sr1 counts that element's sites, in the structure's order.", "The formation energy is relative to fcc Sr (ferromagnetic in r²SCAN, unlike the real metal; the moments lower that metal by about 8 meV per Sr atom), hcp Mg and fcc Ag.", "Our list of phases has no other structure of this formula, so none was compared."], "values": {"formation_energy_eV_per_atom": -0.214, "energy_above_hull_meV_per_atom": 48, "cohesive_energy_eV_per_atom": 2.62, "band_gap_eV": 0.0, "states_at_fermi_level_per_eV_per_atom": 0.5, "unenhanced_sommerfeld_coefficient_mJ_per_K2_per_mol_of_atoms": 1.17, "density_g_per_cm3": 6.31, "volume_Å3_per_atom": 23.38, "magnetic_order": "none", "dimensions_of_bonding": 3, "is_polar": false, "nearest_neighbours_Å": {"Mg–Ag": 2.8, "Ag–Ag": 2.9, "Sr–Ag": 3.39, "Sr–Mg": 3.43}, "neighbours": {"Sr1": "6 Mg at 3.43 Å, 12 Ag at 3.73 Å and 2 Sr at 3.88 Å", "Sr2": "12 Ag (6 at 3.39, 3 at 3.49 and 3 at 3.51 Å) and 4 Sr (3 at 3.71 and 1 at 3.88 Å)", "Mg": "6 Ag (3 at 2.80 and 3 at 2.85 Å), 3 Sr at 3.43 Å and 3 Mg at 3.44 Å", "Ag1": "6 Ag at 2.90 Å and 6 Sr at 3.51 Å [icosahedron]", "Ag2": "2 Mg at 2.80 and 2.85 Å, 5 Ag (1 at 2.90, 2 at 2.97 and 2 at 2.98 Å) and 5 Sr (2 at 3.39, 1 at 3.49 and 2 at 3.73 Å) [icosahedron]"}, "lowest_mixture_of_other_formulas": [{"formula": "SrAg2", "space_group": "Imma", "share_of_atoms": 0.5, "formation_energy_eV_per_atom": -0.287, "structure_is_from": "the Materials Project"}, {"formula": "MgAg", "space_group": "Pm-3m", "share_of_atoms": 0.333, "formation_energy_eV_per_atom": -0.211, "structure_is_from": "the Materials Project"}, {"formula": "SrAg", "space_group": "Pnma", "share_of_atoms": 0.167, "formation_energy_eV_per_atom": -0.289, "structure_is_from": "the Materials Project"}], "energy_above_that_mixture_meV_per_atom": 48}, "structure": {"cell": {"a": 5.949, "c": 27.469}, "sites": [["Sr", "3a", 0, 0, 0], ["Sr", "6c", 0, 0, 0.1411], ["Mg", "6c", 0, 0, 0.3321], ["Ag", "3b", 0, 0, 0.5], ["Ag", "18h", 0.1663, 0.8337, 0.415]], "relaxed_in": "r²SCAN", "before_relaxation": {"source": "a calculated one from the Alexandria database", "space_group": "R-3m", "cell": {"a": 6.014, "c": 27.654}, "sites": [["Sr", "3a", 0, 0, 0], ["Sr", "6c", 0, 0, 0.1411], ["Mg", "6c", 0, 0, 0.3323], ["Ag", "3b", 0, 0, 0.5], ["Ag", "18h", 0.1665, 0.8335, 0.4147]]}}, "notes_on_the_results": {"notes": ["No lower state came from starting with parallel or opposed spins."]}, "run_times": {"relaxation_and_ground_state": ["The learned potential PET-MAD, first guess at the structure, which DFT may not use (12 atoms): 17 s on 4 vCPUs (AMD EPYC).", "r²SCAN single point, 10 runs (12 atoms): from 8 s (108 k-points, light settings) to 17 s (108 k-points, spin-polarised, light settings) on 4 vCPUs, summing to 2.2 min.", "r²SCAN single point, 3 runs (24 atoms, spin-polarised, light settings): from 17 s (98 k-points) to 29 s (100 k-points) on 16 vCPUs (AMD EPYC), summing to 72 s.", "r²SCAN relaxation, 2 runs (12 atoms): 10 s (196 k-points, 5 steps) and 11 s (338 k-points, 4 steps) on 16 vCPUs (AMD EPYC).", "r²SCAN single point with band energies (12 atoms, 196 k-points, bands at 98 k-points): 13 s on 16 vCPUs (AMD EPYC).", "Together these used 38 vCPU-minutes."]}}